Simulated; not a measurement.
{"formula": "Tc2O3F2", "space_group": "P-1", "property": "electric field gradients and quadrupole couplings", "method": {"name": "r²SCAN", "program": "dft", "known_error": "In our tests on 74 crystals, none a known magnet or with a U, 83 quadrupole couplings lay typically 10% from the measured ones, but small ones can be far off, and in four salts with nearly degenerate d orbitals Fe's Mössbauer splittings were mostly 1.6 to 3 times too large."}, "notes": ["The gradients are for atoms at rest. Vzz is the tensor's principal value of largest size. A coupling is the size of eQVzz/h, for the isotope's tabulated quadrupole moment Q (Stone, IAEA, INDC(NDS)-0833, 2021). A site's number counts its element's sites in the structure's order.", "The gradients are those of the magnetic state, whose order, uneven filling of the orbitals or slight distortion can give a site a gradient or an asymmetry that the structure's symmetry forbids. Where it makes a site's atoms differ, the largest is given. An NQR line leaves out the hyperfine field of that order, which would split it.", "The remaining notes are on the crystal's structure and ground state.", "A non-collinear magnetic order, of which none was calculated, may be lower.", "r²SCAN can choose the wrong magnetic order, or give one to a crystal that really has none."], "caution": "The crystal's structure or ground state is in some doubt; see the notes after the results.", "values": {"sites": {"Tc1": {"Vzz_1e21_V_per_m2": -14.4, "asymmetry": 0.39, "isotope": "99Tc", "quadrupole_coupling_size_MHz": 44.9, "highest_NQR_line_MHz": 7.39}, "Tc2": {"Vzz_1e21_V_per_m2": -12.3, "asymmetry": 0.03, "isotope": "99Tc", "quadrupole_coupling_size_MHz": 38.5, "highest_NQR_line_MHz": 6.41}, "O1": {"Vzz_1e21_V_per_m2": 4.22, "asymmetry": 0.35, "Vzz_axis": "at 17° to its shortest bond (to Tc)", "isotope": "17O", "quadrupole_coupling_size_MHz": 2.62, "highest_NQR_line_MHz": 0.767}, "O2": {"Vzz_1e21_V_per_m2": -10.6, "asymmetry": 0.22, "Vzz_axis": "at 83° to its shortest bond (to Tc)", "isotope": "17O", "quadrupole_coupling_size_MHz": 6.57, "highest_NQR_line_MHz": 1.95}, "O3": {"Vzz_1e21_V_per_m2": -6.47, "asymmetry": 0.46, "Vzz_axis": "at 87° to its shortest bond (to Tc)", "isotope": "17O", "quadrupole_coupling_size_MHz": 4.01, "highest_NQR_line_MHz": 1.16}, "F1": {"Vzz_1e21_V_per_m2": 13.2, "asymmetry": 0.37}, "F2": {"Vzz_1e21_V_per_m2": 12.7, "asymmetry": 0.31}}}, "structure": {"cell": {"a": 4.903, "b": 5.47, "c": 6.702, "alpha": 103.04, "beta": 110.28, "gamma": 91.47}, "sites": [["Tc", "2i", 0.0804, 0.1764, 0.1799], ["Tc", "2i", 0.3925, 0.2896, 0.7944], ["O", "2i", 0.1672, -0.0172, 0.7225], ["O", "2i", 0.2359, 0.8565, 0.1102], ["O", "2i", 0.3721, 0.3633, 0.0866], ["F", "2i", 0.028, 0.4763, 0.7052], ["F", "2i", 0.3994, 0.2519, 0.4837]], "relaxed_in": "r²SCAN", "starting_structure": "a guess, made by putting other elements into another crystal's structure, and relaxing or resizing it with learned potentials"}, "ground_state": {"method": "r²SCAN", "program": "dft", "energy_above_hull_meV_per_atom": 19, "magnetic_order": "antiferromagnetic"}, "notes_on_the_results": {"notes": ["By Löwdin's projections, O1's p orbital along the axis of Vzz holds 1.51 electrons, and the two across it 1.64 each on average; O2's p orbital along the axis of Vzz holds 1.79 electrons, and the two across it 1.54 each on average; O3's p orbital along the axis of Vzz holds 1.76 electrons, and the two across it 1.60 each on average. These counts move charge from anions to cations, so they compare only between sites with like neighbours, and to about 0.03 electron. In our tests such counts followed large changes of a gradient, but not always those of about 10%.", "The remaining notes are on the crystal's structure and ground state.", "Without a U, the gap in r²SCAN of a compound with moments on an open d shell can be several times too narrow."]}, "run_times": {"this_property": ["r²SCAN single point with electric field gradients (28 atoms, 140 k-points, spin-polarised): 1.7 min on 16 vCPUs (Intel Xeon).", "r²SCAN single point (28 atoms, 140 k-points, spin-polarised): 47 s on 16 vCPUs (AMD EPYC).", "Together these used 39 vCPU-minutes."]}}